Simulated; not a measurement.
{"molecule": "WF3(NH2)", "what": "How amidotrifluorotungsten ionises, takes up an electron and breaks into ions, in the gas", "formula": "H2F3NW", "ligands": {"NH2": "amido"}, "about": "Each species is calculated as one molecule in vacuum, in its lowest form found. Molecules are chosen to fill series, and some have never been made.", "series": ["The ions of MF3(NH2), in the gas", "The ions of WF3X, in the gas", "The ions of WFₙ(NH2), in the gas", "The ions of WF₄₋ₙ(NH2)ₙ, in the gas", "Ions by the loss of F from MF3(NH2), in the gas", "Ions by the loss of F from WF3X, in the gas", "Ions by the loss of F from WFₙ(NH2), in the gas", "Ions by the loss of NH2 from MF3(NH2), in the gas", "Ions by the loss of X from WF3X, in the gas", "Ions by the loss of NH2 from WFₙ(NH2), in the gas"], "method": {"program": "PySCF 2.15.1, with density fitting. Our own code converges most of its orbitals, by direct minimisation, moves the atoms, and does some of its sums in a faster order.", "structures": "Relaxed in ωB97X-D3(BJ) and def2-TZVP (def2-SVP on C and H past 12 atoms), with core potentials beyond Kr, and with diffuse s and p functions for an anion. Differences of its forces gave the harmonic vibrations. Hirshfeld's charges and spins rest on spherical, spin-restricted Hartree–Fock atoms in their ground configurations, with fractional fillings.", "search": "A neutral's shapes, conformers and spins were searched with the learned potential OrbMol-v2, and then with DFT. Each ion was relaxed in its likely spins, first in def2-SVP, from the neutral's structure, from forms that the potential proposed and, with up to 8 atoms, from stretched and bent ones. It's the lowest form that any start reached, even if its bonds changed. Other isomers weren't searched for, and may lie lower.", "energies": "Differences of single points on those structures, with all electrons and scalar relativity (X2C), in x2c-TZVPPall with diffuse s, p and d functions (on H, x2c-TZVPall with a diffuse s). Each electronic state is the lowest found in ωB97X-D3(BJ), and the other methods start from it. Open shells are unrestricted, and so is a singlet where that was found to lower it. The main method is ωB97M-V, whose VV10 term is added after convergence, and B2GP-PLYP is a double hybrid. Each species has the spin that is lowest in ωB97M-V, unless all three other functionals put another lower. PBE0, and r²SCAN more so, tend to spread a hole or an extra electron too widely, which makes such ions too stable. An anion counts only if it holds its electron, in ωB97M-V and at its own structure, since the energy of one that doesn't depends on the basis.", "CCSD(T)": "On BHandHLYP's determinant of the same state, in x2c-QZVPPall with diffuse s to f functions (on H, x2c-TZVPPall with diffuse s and p). The empty orbitals are cut to the natural ones with fillings over about 10⁻⁴, and MP2 adds the rest. The valence is correlated, with the outer core of groups 1 to 12 and the filled d shell of groups 13 and 14. It isn't extrapolated to a complete basis.", "shared_terms": "Every method's value includes the same spin–orbit shift, from two-component X2C with Boettger's screening, in a split-valence basis, with 30% exact and 70% non-collinear Slater exchange, whose spin part is scaled where a transition metal's spin would otherwise change. In tests that scaling itself lowered a state by up to 0.14 eV (2% of an ionisation energy), and which states had it isn't recorded. The shift can also miss much of a degenerate level's lowering, which matters most in small radicals of heavy metals. Adiabatic values and thresholds are for 0 K, with the same unscaled zero-point energies. Vertical ones have none. An affinity is positive where the anion lies below the neutral.", "neutrals_whose_search_was_refined_in_PBE0-D3(BJ)_in_dft": ["WF3(NH2)", "WF3", "NH2"]}, "checks_against_measurements": ["On 24 measured vertical ionisation energies of transition metals' compounds (d⁰ and d¹⁰ halides and oxides, metallocenes and two carbonyls), ωB97M-V is off by a mean of 0.22 eV (2.3%), which passes the limit of 5% that was set beforehand, as do its trends. It had no case like this one, so this counts as unchecked.", "On 23 measured adiabatic ionisation energies of transition metals' compounds (small oxides, carbonyls, Cp compounds and three monofluorides), ωB97M-V is off by a mean of 0.22 eV (2.9%), which passes the limit of 5% that was set beforehand, as do its trends. It had no case like this one, so this counts as unchecked.", "On 36 measured adiabatic electron affinities of transition metals' compounds (mostly oxides and carbonyls, with only two halides), ωB97M-V is off by a mean of 0.20 eV (9.8%), which passes the limit of 12% that was set beforehand, as do its trends. It had no case like this one, so this counts as unchecked.", "On 14 measured vertical detachment energies (two thirds of them of metal halides' closed-shell anions), ωB97M-V is off by a mean of 0.13 eV (2.7%), but that is too few to judge. It gave no value for 1 more. Its mean signed error is -2.0%, and its largest is 0.22 eV. Its differences between related molecules are 17% off, and 5 of the 5 that are clearly not zero have the right sign. The other methods' mean errors are PBE0-D3(BJ) 11.1% on 14, r²SCAN-D4 15.0% on 14, B2GP-PLYP-D3(BJ) 5.4% on 14, CCSD(T) 1.2% on 14.", "On 16 measured thresholds of dissociative ionisation (of halomethanes, three hydrides and three carbonyls), ωB97M-V is off by a mean of 0.25 eV (2.1%), which passes the limit of 3% that was set beforehand, as do its trends. It had no case like this one, so this counts as unchecked.", "Vertical affinities and the other thresholds have no check of their own."], "check_of_the_search": "120 of these molecules, of up to 25 atoms, were drawn at random and calculated again from other starts, with twice the search. Of 63 main-group ones, 59 kept their ionisation energies and adiabatic affinity within 0.05 eV (about 0.5% of an ionisation energy), and in 1 a value changed by over 0.2 eV or only one search found the ion. Of 57 with a transition metal, 54 kept their ionisation energies and adiabatic affinity within 0.05 eV (about 0.5% of an ionisation energy), and in none a value changed by over 0.2 eV or only one search found the ion.", "check_in_a_second_code": "Psi4 1.11 repeated ωB97M-V's single points for 56 small molecules drawn at random, from its own first guess and with no search for the electronic state. Of 99 adiabatic ionisation energies and affinities, 88 agree within 0.02 eV (about 0.2% of an ionisation energy, or 1% of an affinity), and 9 differ by over 0.1 eV. In 8 of those Psi4's total energies are the higher, as they would be if it stopped in a higher state. The median difference is 0.3 meV. ", "doubts": ["Some of these results are doubtful; see the notes after them."], "ionisation": {"vertical_ionisation_energy": {"eV": {"ωB97M-V": 9.11, "PBE0-D3(BJ)": 8.84, "r²SCAN-D4": 8.63, "B2GP-PLYP-D3(BJ)": 9.12, "CCSD(T)": 8.98}, "agreement": "They agree on its sign, and span 0.49 eV (5% of ωB97M-V's).", "of_which_eV": {"spin–orbit": 0.11}}, "adiabatic_ionisation_energy": {"eV": {"ωB97M-V": 7.82, "PBE0-D3(BJ)": 7.55, "r²SCAN-D4": 7.54, "B2GP-PLYP-D3(BJ)": 7.73, "CCSD(T)": 7.9}, "agreement": "They agree on its sign, and span 0.36 eV (5% of ωB97M-V's).", "of_which_eV": {"zero-point": 0.0, "spin–orbit": 0.03}}, "the_ion's_relaxation_from_the_neutral's_structure_in_ωB97M-V_eV": -1.22, "the_orbital_that_is_emptied_in_ωB97M-V": {"percent_on": {"W 5d": 69, "W 6s": 28}, "rms_radius_Å": 1.4, "without_that_electron_it_is_a": "doublet"}}, "attachment": {"vertical_electron_affinity": {"eV": {"ωB97M-V": 1.06, "PBE0-D3(BJ)": 1.07, "r²SCAN-D4": 0.93, "B2GP-PLYP-D3(BJ)": 1.03, "CCSD(T)": 1.05}, "agreement": "They agree on its sign, and span 0.14 eV (13% of ωB97M-V's).", "of_which_eV": {"spin–orbit": 0.07}}, "adiabatic_electron_affinity": {"eV": {"ωB97M-V": 1.44, "PBE0-D3(BJ)": 1.37, "r²SCAN-D4": 1.24, "B2GP-PLYP-D3(BJ)": 1.35, "CCSD(T)": 1.41}, "agreement": "They agree on its sign, and span 0.20 eV (14% of ωB97M-V's).", "of_which_eV": {"zero-point": 0.06, "spin–orbit": 0.03}}, "anion's_vertical_detachment_energy": {"eV": {"ωB97M-V": 1.79, "PBE0-D3(BJ)": 1.7, "r²SCAN-D4": 1.47, "B2GP-PLYP-D3(BJ)": 1.75, "CCSD(T)": 1.8}, "agreement": "They agree on its sign, and span 0.33 eV (18% of ωB97M-V's).", "of_which_eV": {"spin–orbit": -0.03}}, "the_ion's_relaxation_from_the_neutral's_structure_in_ωB97M-V_eV": -0.36, "the_extra_electron's_orbital_in_the_relaxed_anion_in_ωB97M-V": {"percent_on": {"W 5d": 77, "F 2p": 14, "beyond the free atoms' filled and partly filled shells": 4}, "rms_radius_Å": 1.3, "note": "One of the two states is a broken-symmetry singlet, which can make this orbital too local.", "without_that_electron_it_is_a": "singlet"}}, "breaking": {"a_threshold_is": "The least energy that an electron has to bring, for two parts at rest in their lowest forms. An ion can appear later than that, since no barrier or rate of breaking is calculated, and attachment happens only at the molecule's resonances, which aren't calculated either. A negative threshold means that the step gives out energy. To break a bond into neutrals or an ion pair, an electron usually has to excite the molecule first, which can take several eV more than the energy given. Only the breaks that are listed were calculated, and another, such as one within a ligand or the loss of H2 or HX, may need less.", "breaks": [{"parts": [{"species": "WF2(NH2)", "name": "amidodifluorotungsten", "spins": {"WF2(NH2)": "doublet", "WF2(NH2)⁺": "triplet", "WF2(NH2)⁻": "triplet"}, "in_ωB97M-V_eV": {"adiabatic ionisation energy": 7.85, "adiabatic electron affinity": 0.7}}, {"species": "F", "name": "fluorine atom", "spins": {"F": "doublet", "F⁺": "triplet", "F⁻": "singlet"}, "in_ωB97M-V_eV": {"adiabatic ionisation energy": 17.43, "adiabatic electron affinity": 3.34}}], "thresholds": [{"bond dissociation energy at 0 K": "WF3(NH2) → WF2(NH2) + F", "eV": {"ωB97M-V": 5.19, "PBE0-D3(BJ)": 5.06, "r²SCAN-D4": 5.3, "B2GP-PLYP-D3(BJ)": 5.21, "CCSD(T)": 5.23}, "agreement": "They agree on its sign, and span 0.24 eV (5% of ωB97M-V's).", "of_which_eV": {"zero-point": -0.09, "spin–orbit": -0.04}}, {"dissociative ionisation": "e⁻ + WF3(NH2) → WF2(NH2)⁺ + F + 2 e⁻", "eV": {"ωB97M-V": 13.04, "PBE0-D3(BJ)": 12.7, "r²SCAN-D4": 12.93, "B2GP-PLYP-D3(BJ)": 12.97, "CCSD(T)": 13.06}, "agreement": "They agree on its sign, and span 0.36 eV (3% of ωB97M-V's).", "of_which_eV": {"zero-point": -0.07, "spin–orbit": 0.05}, "dissociation_energy_of_WF3(NH2)⁺_into_these_in_ωB97M-V_eV": 5.21}, {"dissociative ionisation": "e⁻ + WF3(NH2) → WF2(NH2) + F⁺ + 2 e⁻", "eV": {"ωB97M-V": 22.62, "PBE0-D3(BJ)": 22.49, "r²SCAN-D4": 22.83, "B2GP-PLYP-D3(BJ)": 22.58, "CCSD(T)": 22.56}, "agreement": "They agree on its sign, and span 0.34 eV (2% of ωB97M-V's).", "of_which_eV": {"zero-point": -0.09, "spin–orbit": -0.04}, "dissociation_energy_of_WF3(NH2)⁺_into_these_in_ωB97M-V_eV": 14.8}, {"dissociative attachment": "e⁻ + WF3(NH2) → WF2(NH2)⁻ + F", "eV": {"ωB97M-V": 4.48, "PBE0-D3(BJ)": 4.3, "r²SCAN-D4": 4.63, "B2GP-PLYP-D3(BJ)": 4.48, "CCSD(T)": 4.39}, "agreement": "They agree on its sign, and span 0.33 eV (7% of ωB97M-V's).", "of_which_eV": {"zero-point": -0.13, "spin–orbit": 0.09}, "dissociation_energy_of_WF3(NH2)⁻_into_these_in_ωB97M-V_eV": 5.92}, {"dissociative attachment": "e⁻ + WF3(NH2) → WF2(NH2) + F⁻", "eV": {"ωB97M-V": 1.85, "PBE0-D3(BJ)": 1.84, "r²SCAN-D4": 2.02, "B2GP-PLYP-D3(BJ)": 1.85, "CCSD(T)": 1.89}, "agreement": "They agree on its sign, and span 0.18 eV (10% of ωB97M-V's).", "of_which_eV": {"zero-point": -0.09, "spin–orbit": -0.04}, "dissociation_energy_of_WF3(NH2)⁻_into_these_in_ωB97M-V_eV": 3.29}, {"ion pair": "e⁻ + WF3(NH2) → WF2(NH2)⁺ + F⁻ + e⁻", "eV": {"ωB97M-V": 9.7, "PBE0-D3(BJ)": 9.48, "r²SCAN-D4": 9.64, "B2GP-PLYP-D3(BJ)": 9.62, "CCSD(T)": 9.72}, "agreement": "They agree on its sign, and span 0.24 eV (2% of ωB97M-V's).", "of_which_eV": {"zero-point": -0.07, "spin–orbit": 0.05}}]}, {"parts": [{"species": "WF3", "name": "tungsten trifluoride", "spins": {"WF3": "quartet", "WF3⁺": "singlet", "WF3⁻": "triplet"}, "in_ωB97M-V_eV": {"adiabatic ionisation energy": 8.37, "adiabatic electron affinity": 1.26}}, {"species": "NH2", "name": "amino radical", "spins": {"NH2": "doublet", "NH2⁺": "triplet", "NH2⁻": "singlet"}, "in_ωB97M-V_eV": {"adiabatic ionisation energy": 11.11, "adiabatic electron affinity": 0.67}}], "thresholds": [{"bond dissociation energy at 0 K": "WF3(NH2) → WF3 + NH2", "eV": {"ωB97M-V": 3.81, "PBE0-D3(BJ)": 3.55, "r²SCAN-D4": 3.7, "B2GP-PLYP-D3(BJ)": 3.84, "CCSD(T)": 3.81}, "agreement": "They agree on its sign, and span 0.29 eV (8% of ωB97M-V's).", "of_which_eV": {"zero-point": -0.21, "spin–orbit": 0.09}}, {"dissociative ionisation": "e⁻ + WF3(NH2) → WF3⁺ + NH2 + 2 e⁻", "eV": {"ωB97M-V": 12.18, "PBE0-D3(BJ)": 12.07, "r²SCAN-D4": 11.98, "B2GP-PLYP-D3(BJ)": 12.27, "CCSD(T)": 12.32}, "agreement": "They agree on its sign, and span 0.34 eV (3% of ωB97M-V's).", "of_which_eV": {"zero-point": -0.2, "spin–orbit": -0.21}, "dissociation_energy_of_WF3(NH2)⁺_into_these_in_ωB97M-V_eV": 4.36}, {"dissociative ionisation": "e⁻ + WF3(NH2) → WF3 + NH2⁺ + 2 e⁻", "eV": {"ωB97M-V": 14.91, "PBE0-D3(BJ)": 14.64, "r²SCAN-D4": 14.78, "B2GP-PLYP-D3(BJ)": 14.92, "CCSD(T)": 14.94}, "agreement": "They agree on its sign, and span 0.30 eV (2% of ωB97M-V's).", "of_which_eV": {"zero-point": -0.27, "spin–orbit": 0.09}, "dissociation_energy_of_WF3(NH2)⁺_into_these_in_ωB97M-V_eV": 7.09}, {"dissociative attachment": "e⁻ + WF3(NH2) → WF3⁻ + NH2", "eV": {"ωB97M-V": 2.55, "PBE0-D3(BJ)": 2.46, "r²SCAN-D4": 2.59, "B2GP-PLYP-D3(BJ)": 2.59, "CCSD(T)": 2.51}, "agreement": "They agree on its sign, and span 0.13 eV (5% of ωB97M-V's).", "of_which_eV": {"zero-point": -0.23, "spin–orbit": 0.1}, "dissociation_energy_of_WF3(NH2)⁻_into_these_in_ωB97M-V_eV": 3.99}, {"dissociative attachment": "e⁻ + WF3(NH2) → WF3 + NH2⁻", "eV": {"ωB97M-V": 3.14, "PBE0-D3(BJ)": 3.01, "r²SCAN-D4": 3.17, "B2GP-PLYP-D3(BJ)": 3.19, "CCSD(T)": 3.09}, "agreement": "They agree on its sign, and span 0.18 eV (6% of ωB97M-V's).", "of_which_eV": {"zero-point": -0.22, "spin–orbit": 0.09}, "dissociation_energy_of_WF3(NH2)⁻_into_these_in_ωB97M-V_eV": 4.58}, {"ion pair": "e⁻ + WF3(NH2) → WF3⁺ + NH2⁻ + e⁻", "eV": {"ωB97M-V": 11.51, "PBE0-D3(BJ)": 11.53, "r²SCAN-D4": 11.45, "B2GP-PLYP-D3(BJ)": 11.62, "CCSD(T)": 11.6}, "agreement": "They agree on its sign, and span 0.17 eV (1% of ωB97M-V's).", "of_which_eV": {"zero-point": -0.21, "spin–orbit": -0.21}}]}], "notes": ["In ωB97M-V the lowest dissociative ionisation here is e⁻ + WF3(NH2) → WF3⁺ + NH2 + 2 e⁻, at 12.18 eV. It's the lowest in the other methods too.", "In ωB97M-V the lowest dissociative attachment here is e⁻ + WF3(NH2) → WF2(NH2) + F⁻, at 1.85 eV. It's the lowest in the other methods too."]}, "structures": [{"species": "WF3(NH2)", "spin": "singlet", "spins_relaxed": ["singlet", "triplet"], "electronic_energies_of_other_low_spins_over_this_one_eV": {"triplet": {"ωB97M-V": 0.29, "PBE0-D3(BJ)": 0.11, "r²SCAN-D4": 0.22, "B2GP-PLYP-D3(BJ)": 0.32}}, "in_ωB97X-D3(BJ)": {"parts": [{"part": "W", "count": 1, "Hirshfeld_charge_e": 0.58}, {"part": "F", "count": 2, "distances_Å": {"W–F": 1.837}, "Hirshfeld_charge_e": -0.18}, {"part": "F", "count": 1, "distances_Å": {"W–F": 1.866}, "Hirshfeld_charge_e": -0.21}, {"part": "NH2", "count": 1, "distances_Å": {"W–N": 1.927}, "Hirshfeld_charge_e": -0.01}], "angles_degrees": {"F–W–F": [93, 175], "F–W–N": [87, 180]}, "zero_point_energy_eV": 0.89, "harmonic_wavenumbers_cm⁻¹": "60 133 163 202 299 521 618 671 700 707 710 761 1564 3577 3671", "atoms_Å": "W 0.000 0.000 0.000; F 0.691 -1.459 0.877; F 1.328 -0.044 -1.309; F -0.808 1.469 -0.751; N -1.382 0.038 1.342; H -2.137 0.710 1.370; H -1.454 -0.617 2.109"}}, {"species": "WF3(NH2)⁺", "spin": "doublet", "⟨S²⟩_in_ωB97M-V": 0.75, "starts_relaxed": {"by the learned potential": 21, "by DFT": 7}, "in_ωB97X-D3(BJ)": {"parts": [{"part": "W", "count": 1, "Hirshfeld_charge_e": 1.14, "Hirshfeld_spin": 0.8}, {"part": "F", "count": 2, "distances_Å": {"W–F": 1.811}, "Hirshfeld_charge_e": -0.11, "Hirshfeld_spin": 0.03}, {"part": "F", "count": 1, "distances_Å": {"W–F": 1.817}, "Hirshfeld_charge_e": -0.11, "Hirshfeld_spin": 0.09}, {"part": "NH2", "count": 1, "distances_Å": {"W–N": 1.857}, "Hirshfeld_charge_e": 0.18, "Hirshfeld_spin": 0.04}], "angles_degrees": {"F–W–F": [110, 124], "F–W–N": [101, 104]}, "zero_point_energy_eV": 0.888, "harmonic_wavenumbers_cm⁻¹": "68 113 168 201 229 274 721 756 773 774 784 835 1588 3471 3562", "atoms_Å": "W 0.000 0.000 0.000; F 0.816 -1.523 0.542; F 1.198 1.365 -0.058; F -1.125 0.101 -1.415; N -1.041 0.505 1.452; H -0.882 1.359 1.985; H -1.831 -0.027 1.816"}}, {"species": "WF3(NH2)⁻", "spin": "doublet", "⟨S²⟩_in_ωB97M-V": 0.76, "spins_relaxed": ["doublet", "quartet"], "electronic_energies_of_other_low_spins_over_this_one_eV": {"quartet": {"ωB97M-V": 0.29, "PBE0-D3(BJ)": 0.08, "r²SCAN-D4": 0.15, "B2GP-PLYP-D3(BJ)": 0.25}}, "starts_relaxed": {"by the learned potential": 44, "by DFT": 14}, "in_ωB97X-D3(BJ)": {"parts": [{"part": "W", "count": 1, "Hirshfeld_charge_e": 0.16, "Hirshfeld_spin": 0.83}, {"part": "F", "count": 2, "distances_Å": {"W–F": 1.941}, "Hirshfeld_charge_e": -0.32, "Hirshfeld_spin": 0.06}, {"part": "F", "count": 1, "distances_Å": {"W–F": 1.926}, "Hirshfeld_charge_e": -0.31, "Hirshfeld_spin": 0.02}, {"part": "NH2", "count": 1, "distances_Å": {"W–N": 1.963}, "Hirshfeld_charge_e": -0.2, "Hirshfeld_spin": 0.03}], "angles_degrees": {"F–W–F": [93, 173], "F–W–N": [88, 167]}, "zero_point_energy_eV": 0.832, "harmonic_wavenumbers_cm⁻¹": "107 123 130 186 192 426 518 533 550 582 648 666 1546 3561 3661", "atoms_Å": "W 0.000 0.000 0.000; F 0.640 -1.661 0.776; F 1.576 0.204 -1.088; F -0.859 1.549 -0.796; N -1.373 0.047 1.403; H -2.069 0.773 1.492; H -1.424 -0.611 2.169"}}], "notes_on_the_results": {"doubts": ["The methods disagree on the spin of WF2(NH2): the quartet is lower in PBE0-D3(BJ) and r²SCAN-D4, by up to 0.15 eV. The relaxed WF2(NH2) is taken as the doublet in every method.", "The methods disagree on the spin of WF2(NH2)⁺: the singlet is lower in ωB97M-V, by up to 0.02 eV. The relaxed WF2(NH2)⁺ is taken as the triplet in every method.", "In the reference determinant of B2GP-PLYP-D3(BJ), WF2(NH2)⁻ is a mixture of spins (⟨S²⟩ is 2.20, against 2.00 for a pure triplet), which makes B2GP-PLYP-D3(BJ) less sure.", "The doublet of WF3 lies too close to its quartet to be sure of its spin.", "The methods disagree on the spin of WF3⁺: the triplet is lower in PBE0-D3(BJ) and B2GP-PLYP-D3(BJ), by up to 0.09 eV. The relaxed WF3⁺ is taken as the singlet in every method.", "In ωB97M-V, WF3⁺ is a mixture of spins (⟨S²⟩ is 0.47, against 0.00 for a pure singlet), and no energy is corrected for that.", "In the reference determinant of B2GP-PLYP-D3(BJ), WF3(NH2)⁺ at the neutral's structure is a mixture of spins (⟨S²⟩ is 1.02, against 0.75 for a pure doublet), which makes B2GP-PLYP-D3(BJ) less sure.", "In ωB97M-V, WF3(NH2) at the anion's structure is a mixture of spins (⟨S²⟩ is 0.38, against 0.00 for a pure singlet), and no energy is corrected for that."]}, "run_times": ["ωB97X-D3(BJ) relaxations of a neutral species, with its vibrations, and its single points in four functionals and with spin–orbit coupling, and its ions at that structure, its Hartree–Fock orbitals and its dipole in small fields, in PySCF (7 atoms): 660 s on 8 vCPUs (AMD EPYC).", "CCSD(T) in a quadruple-zeta basis, in PySCF, 18 runs (4 to 7 atoms): 205 to 1,634 s each on 16 vCPUs (AMD EPYC, Intel Xeon).", "search over the ions' shapes, conformers and spins, with the learned potential OrbMol-v2, 4 runs (3 to 7 atoms): 16 to 41 s each on 4 vCPUs (AMD EPYC, Intel Xeon).", "ωB97X-D3(BJ) relaxations of a cation, with its vibrations, and its single points in four functionals and with spin–orbit coupling, in PySCF (7 atoms): 515 s on 8 vCPUs (AMD EPYC).", "ωB97X-D3(BJ) relaxations of an anion, with its vibrations, and its single points in four functionals and with spin–orbit coupling, in PySCF (7 atoms): 1,872 s on 8 vCPUs (AMD EPYC).", "search over shapes, conformers and spins, with the learned potential OrbMol-v2 (6 atoms): 21 s on 4 vCPUs (AMD EPYC).", "ωB97X-D3(BJ) relaxations of a neutral species, with its vibrations, and its single points in four functionals and with spin–orbit coupling, and its ions at that structure, its Hartree–Fock orbitals and its dipole in small fields, in PySCF, 4 runs (1 to 6 atoms): 14 to 1,309 s each on 4 vCPUs (AMD EPYC).", "ωB97X-D3(BJ) relaxations of a cation, with its vibrations, and its single points in four functionals and with spin–orbit coupling, in PySCF, 4 runs (1 to 6 atoms): 10 to 984 s each on 4 vCPUs (AMD EPYC).", "ωB97X-D3(BJ) relaxations of an anion, with its vibrations, and its single points in four functionals and with spin–orbit coupling, in PySCF, 4 runs (1 to 6 atoms): 13 to 1,862 s each on 4 vCPUs (AMD EPYC).", "CCSD(T) in a quadruple-zeta basis, in PySCF, 6 runs (1 to 3 atoms): 7 to 10 s each on 4 vCPUs (AMD EPYC).", "a repeat of two charges' ωB97M-V single points, for the orbital between them, in PySCF (7 atoms): 130 s on 8 vCPUs (AMD EPYC)."]}